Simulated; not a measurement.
{"formula": "LiVO2", "space_group": "R-3m", "property": "sound speeds, the Debye temperature, and rough estimates of the thermal conductivity", "method": {"name": "Christoffel's equation for sound, starting from the crystal as relaxed in rVV10", "program": "VASP 6.6.1", "run_in": "rVV10", "by_quantity": ["Debye temperature, longitudinal speed of sound, transverse speed of sound: rVV10, from the elastic constants"], "in_general": "The elastic constants, from strained cells in the ground state's own method, give the speeds and the Debye temperature. Cahill's model gives the conductivity of a glass, and Slack's formula a rough one for the crystal, with no scattering calculated and the anharmonicity guessed from Poisson's ratio. In our test on 51 measured crystals, with r²SCAN's elastic constants, Slack's was typically off by a factor of 2.6, either way. The ground state's own program gives the stresses. Our own scripts fit the elastic constants to them, and apply the published formulas.", "caveats": ["The ground state's runs didn't search the filling of the open d or f shell, so a state of lower energy, perhaps with a gap, may have been missed."]}, "structure": {"cell": {"a": 2.885, "c": 14.83}, "sites": [["Li", "3a", 0, 0, 0], ["V", "3b", 0, 0, 0.5], ["O", "6c", 0, 0, 0.2458]], "relaxed_in": "rVV10", "starting_structure": "a calculated one from the Materials Project"}, "values": {"longitudinal_sound_speed_of_a_polycrystal_in_km/s": 7.45, "shear_sound_speed_of_a_polycrystal_in_km/s": 4.32, "Debye_mean_of_the_sound_speeds_in_km/s": 4.75, "highest_sound_speed_in_any_direction_in_km/s": 8.07, "lowest_sound_speed_in_any_direction_in_km/s": 3.61, "acoustic_impedance_of_a_polycrystal_in_MRayl": 31.2, "Debye_temperature_from_the_elastic_constants_in_K": 682, "least_lattice_thermal_conductivity_at_300_K_by_Cahill's_model_in_W/(m_K)": 1.55, "lattice_thermal_conductivity_at_300_K_by_Slack's_formula_in_W/(m_K)": null}, "notes_on_the_results": {"notes": ["Sound, from the elastic constants by VASP's rVV10: in a polycrystal 7.45 km/s lengthwise and 4.32 in shear, from a bulk modulus of 128 GPa, a shear modulus of 78.0 GPa and a density of 4.19 g/cm³. Its acoustic impedance is 31.2 MRayl.", "The three waves' speeds in km/s are 8.05, 4.90 and 3.61 along a; 7.50, 3.65 and 3.65 along c. Over all directions they range from 3.61 to 8.07.", "Debye temperature: 682 K, from a mean speed of 4.75 km/s, which is over the single crystal's directions and weights the slowest waves most.", "Cahill's model gives 1.55 W/(m K) at 300 K for the conductivity that its lattice would have as a glass, which is roughly the least that it could have.", "In rVV10 it is a metal, whose electrons carry and scatter heat, so Slack's estimate is left out."]}, "run_times": {"this_calculation": ["The learned potential PET-OMat, finite-difference Hessian to precondition DFT's relaxation, 9 runs (16 atoms): 13 to 15 s each on 4 vCPUs (AMD EPYC), summing to 2.0 min.", "VASP, rVV10 relaxation in a fixed cell for the elastic constants, 9 runs (16 atoms, 1,320 k-points, spin-polarised): from 43 min (2 steps) to 5.7 h (6 steps) on 32 vCPUs, summing to 20 h.", "Together these used 646 vCPU-hours."]}}